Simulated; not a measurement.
{"material": "amorphous Zr₀.₇Al₀.₃O₁.₈₅ on 4H-SiC", "family": "amorphous insulators on GaN and silicon carbide", "design": {"channel": "4H-SiC", "host": "Zr", "guest": "Al", "share": 0.3, "nitrogen": 0}, "what": "one periodic stack of amorphous Zr₀.₇Al₀.₃O₁.₈₅ and 4H-SiC(0001), with two interfaces", "formula": "Al10Zr24C120H24O75Si120", "method": "Quenched from the melt with the learned potential PET-MAD, and partly relaxed in r²SCAN with the channel's inner planes held. The barriers use this stack's line-up, HSE06 edges for the channel, and dielectric-dependent PBE0 edges for the vibrating glass. The channel is two mirrored halves, whose backs are capped with hydrogen and face each other across a gap.", "check_against_measurements": {"summary": "Barriers for holes were compared with 18 photoemission values from three groups, mostly of simple oxides on GaN. A change of insulator within one group's values was 0.63 eV off, against 1.03 eV for predicting no change, but among the metal oxides alone it was hardly better than predicting no change. Barriers for electrons failed the same check (1.6 eV off, no better than no change), and oxynitrides, the interface's own dipole and the other properties are unchecked.", "properties": {"barrier for holes": {"bar": "missed, with an error in a change of 0.63 eV, where 0.5 was allowed and predicting no change gives 1.03", "least_change_taken_as_resolved": "0.65 eV"}}, "failed": {"barrier for electrons": "an error in a change of 1.63 eV, against a bar of 0.50 and 1.60 for predicting no change"}}, "known_limit": "Against 12 measured cases on GaN and SiC, ten of this method's conduction edges were within about 0.8 eV, as often high as low. MgO's was about 3 eV too low, and that of an oxide of Al and Ti 1.5 eV too high. So a change in the barrier for electrons between insulators was no better than predicting none.", "caveats": ["By our own rule, a cell is partly crystallised if its cations' strongest Bragg peak is over half a perfect crystal's. Glassy ones have 0.15 to 0.4 of it, and some lie between.", "The hybrid's gaps of these glasses can miss those of real films by about 2 eV either way. Silica's is 9.9 eV against a measured 8.9 (Afanas'ev and Stesmans, 2000), and MgO's barriers on GaN are 2.3 eV for holes and 0.1 for electrons, against a measured 1.2 and 2.8 (Supardan and colleagues, 2019)."], "quench_ps": 13.8, "partly_crystallised": false, "strongest_bragg_peak_of_the_cations": 0.258, "barriers_ev": {"electrons": 0.645, "holes": 2.248}, "r2scan_gap_at_one_k_point_ev": 2.848, "largest_force_left_ev_angstrom": 0.045, "structure_from_learned_potential": {"lattice_angstrom": [[9.228, 5.328, 0.0], [-9.228, 5.328, 0.0], [0.0, 0.0, 43.594]], "sites_fractional": [["Si", 0.0042, 0.5089, 0.6302], ["Si", 0.1713, 0.8417, 0.6276], ["Si", 0.001, 0.0056, 0.6269], ["Si", 0.1626, 0.3347, 0.6283], ["Si", 0.3392, 0.6779, 0.6298], ["Si", 0.3338, 0.1713, 0.6285], ["Si", 0.5023, 0.5025, 0.6287], ["Si", 0.6716, 0.8363, 0.6296], ["Si", 0.5053, 0.0052, 0.6273], ["Si", 0.6706, 0.3348, 0.6296], ["Si", 0.8352, 0.668, 0.6298], ["Si", 0.8348, 0.1668, 0.6281], ["C", 0.1704, 0.6732, 0.6146], ["C", 0.3373, 0.0059, 0.614], ["C", 0.1684, 0.1714, 0.6131], ["C", 0.334, 0.5044, 0.6159], ["C", 0.5055, 0.8381, 0.614], ["C", 0.503, 0.3355, 0.615], ["C", 0.6691, 0.6681, 0.6148], ["C", 0.8349, 0.0024, 0.6134], ["C", 0.6707, 0.1707, 0.614], ["C", 0.8352, 0.5025, 0.6149], ["C", 0.0007, 0.8361, 0.6147], ["C", 0.9991, 0.3383, 0.6149], ["Si", 0.1673, 0.6676, 0.5712], ["Si", 0.3338, 0.0009, 0.5707], ["Si", 0.167, 0.1676, 0.5705], ["Si", 0.3334, 0.5009, 0.5716], ["Si", 0.501, 0.8339, 0.571], ["Si", 0.5006, 0.3336, 0.5712], ["Si", 0.6671, 0.6668, 0.5713], ["Si", 0.8332, 0.0002, 0.5706], ["Si", 0.6676, 0.1676, 0.5708], ["Si", 0.8335, 0.5002, 0.5714], ["Si", 0.9996, 0.8332, 0.571], ["Si", 0.9996, 0.3344, 0.5712], ["C", 0.1667, 0.5, 0.5566], ["C", 0.3333, 0.8333, 0.5566], ["C", 0.1667, 1.0, 0.5566], ["C", 0.3333, 0.3333, 0.5566], ["C", 0.5, 0.6667, 0.5566], ["C", 0.5, 0.1667, 0.5566], ["C", 0.6667, 0.5, 0.5566], ["C", 0.8333, 0.8333, 0.5566], ["C", 0.6667, 1.0, 0.5566], ["C", 0.8333, 0.3333, 0.5566], ["C", 0.0, 0.6667, 0.5566], ["C", 0.0, 0.1667, 0.5566], ["Si", 0.1667, 0.5, 0.5131], ["Si", 0.3333, 0.8333, 0.5131], ["Si", 0.1667, 1.0, 0.5131], ["Si", 0.3333, 0.3333, 0.5131], ["Si", 0.5, 0.6667, 0.5131], ["Si", 0.5, 0.1667, 0.5131], ["Si", 0.6667, 0.5, 0.5131], ["Si", 0.8333, 0.8333, 0.5131], ["Si", 0.6667, 1.0, 0.5131], ["Si", 0.8333, 0.3333, 0.5131], ["Si", 0.0, 0.6667, 0.5131], ["Si", 0.0, 0.1667, 0.5131], ["C", 0.1667, 0.6667, 0.4986], ["C", 0.3333, 0.0, 0.4986], ["C", 0.1667, 0.1667, 0.4986], ["C", 0.3333, 0.5, 0.4986], ["C", 0.5, 0.8333, 0.4986], ["C", 0.5, 0.3333, 0.4986], ["C", 0.6667, 0.6667, 0.4986], ["C", 0.8333, 0.0, 0.4986], ["C", 0.6667, 0.1667, 0.4986], ["C", 0.8333, 0.5, 0.4986], ["C", 0.0, 0.8333, 0.4986], ["C", 0.0, 0.3333, 0.4986], ["Si", 0.1667, 0.6667, 0.4553], ["Si", 0.3333, 0.0, 0.4553], ["Si", 0.1667, 0.1667, 0.4553], ["Si", 0.3333, 0.5, 0.4553], ["Si", 0.5, 0.8333, 0.4553], ["Si", 0.5, 0.3333, 0.4553], ["Si", 0.6667, 0.6667, 0.4553], ["Si", 0.8333, 0.0, 0.4553], ["Si", 0.6667, 0.1667, 0.4553], ["Si", 0.8333, 0.5, 0.4553], ["Si", 0.0, 0.8333, 0.4553], ["Si", 0.0, 0.3333, 0.4553], ["C", 1.0, 0.5, 0.441], ["C", 0.1667, 0.8333, 0.441], ["C", 0.0, 0.0, 0.441], ["C", 0.1667, 0.3333, 0.441], ["C", 0.3333, 0.6667, 0.441], ["C", 0.3333, 0.1667, 0.441], ["C", 0.5, 0.5, 0.441], ["C", 0.6667, 0.8333, 0.441], ["C", 0.5, 1.0, 0.441], ["C", 0.6667, 0.3333, 0.441], ["C", 0.8333, 0.6667, 0.441], ["C", 0.8333, 0.1667, 0.441], ["Si", 1.0, 0.5, 0.3976], ["Si", 0.1667, 0.8333, 0.3976], ["Si", 0.0, 0.0, 0.3976], ["Si", 0.1667, 0.3333, 0.3976], ["Si", 0.3333, 0.6667, 0.3976], ["Si", 0.3333, 0.1667, 0.3976], ["Si", 0.5, 0.5, 0.3976], ["Si", 0.6667, 0.8333, 0.3976], ["Si", 0.5, 1.0, 0.3976], ["Si", 0.6667, 0.3333, 0.3976], ["Si", 0.8333, 0.6667, 0.3976], ["Si", 0.8333, 0.1667, 0.3976], ["C", 0.1667, 0.6667, 0.3831], ["C", 0.3333, 0.0, 0.3831], ["C", 0.1667, 0.1667, 0.3831], ["C", 0.3333, 0.5, 0.3831], ["C", 0.5, 0.8333, 0.3831], ["C", 0.5, 0.3333, 0.3831], ["C", 0.6667, 0.6667, 0.3831], ["C", 0.8333, 0.0, 0.3831], ["C", 0.6667, 0.1667, 0.3831], ["C", 0.8333, 0.5, 0.3831], ["C", 0.0, 0.8333, 0.3831], ["C", 0.0, 0.3333, 0.3831], ["H", 0.1667, 0.6667, 0.3586], ["H", 0.3333, 0.0, 0.3586], ["H", 0.1667, 0.1667, 0.3586], ["H", 0.3333, 0.5, 0.3586], ["H", 0.5, 0.8333, 0.3586], ["H", 0.5, 0.3333, 0.3586], ["H", 0.6667, 0.6667, 0.3586], ["H", 0.8333, 0.0, 0.3586], ["H", 0.6667, 0.1667, 0.3586], ["H", 0.8333, 0.5, 0.3586], ["H", 0.0, 0.8333, 0.3586], ["H", 0.0, 0.3333, 0.3586], ["Si", 0.9983, 0.5064, 0.9987], ["Si", 0.1594, 0.8336, 0.0001], ["Si", 0.9985, 0.0061, 0.9997], ["Si", 0.1702, 0.3386, 0.9985], ["Si", 0.3286, 0.6689, 0.0012], ["Si", 0.3308, 0.1656, 0.9998], ["Si", 0.4987, 0.5015, 1.0], ["Si", 0.6643, 0.8331, 0.0003], ["Si", 0.4954, 0.0004, 0.9991], ["Si", 0.6656, 0.3344, 0.9993], ["Si", 0.8313, 0.6678, 0.9982], ["Si", 0.8305, 0.1718, 0.0014], ["C", 0.1621, 0.6693, 0.015], ["C", 0.3292, 0.9989, 0.0143], ["C", 0.1659, 0.1703, 0.014], ["C", 0.3326, 0.5027, 0.0146], ["C", 0.4988, 0.8354, 0.014], ["C", 0.4981, 0.3333, 0.0136], ["C", 0.6662, 0.668, 0.0141], ["C", 0.8309, 0.0029, 0.0141], ["C", 0.6623, 0.1669, 0.0146], ["C", 0.8315, 0.5019, 0.0139], ["C", 0.9955, 0.837, 0.0138], ["C", 0.0014, 0.3388, 0.013], ["Si", 0.1654, 0.6669, 0.0579], ["Si", 0.3326, 0.9996, 0.0576], ["Si", 0.1666, 0.1674, 0.0575], ["Si", 0.333, 0.5001, 0.0577], ["Si", 0.5, 0.8339, 0.0576], ["Si", 0.4998, 0.3332, 0.0573], ["Si", 0.6669, 0.6668, 0.0575], ["Si", 0.8329, 0.0002, 0.0577], ["Si", 0.6655, 0.1666, 0.0577], ["Si", 0.8332, 0.5005, 0.0573], ["Si", 0.9991, 0.8339, 0.0574], ["Si", 0.0008, 0.3349, 0.0572], ["C", 0.1667, 0.5, 0.0721], ["C", 0.3333, 0.8333, 0.0721], ["C", 0.1667, 1.0, 0.0721], ["C", 0.3333, 0.3333, 0.0721], ["C", 0.5, 0.6667, 0.0721], ["C", 0.5, 0.1667, 0.0721], ["C", 0.6667, 0.5, 0.0721], ["C", 0.8333, 0.8333, 0.0721], ["C", 0.6667, 1.0, 0.0721], ["C", 0.8333, 0.3333, 0.0721], ["C", 0.0, 0.6667, 0.0721], ["C", 0.0, 0.1667, 0.0721], ["Si", 0.1667, 0.5, 0.1155], ["Si", 0.3333, 0.8333, 0.1155], ["Si", 0.1667, 1.0, 0.1155], ["Si", 0.3333, 0.3333, 0.1155], ["Si", 0.5, 0.6667, 0.1155], ["Si", 0.5, 0.1667, 0.1155], ["Si", 0.6667, 0.5, 0.1155], ["Si", 0.8333, 0.8333, 0.1155], ["Si", 0.6667, 1.0, 0.1155], ["Si", 0.8333, 0.3333, 0.1155], ["Si", 0.0, 0.6667, 0.1155], ["Si", 0.0, 0.1667, 0.1155], ["C", 0.1667, 0.6667, 0.13], ["C", 0.3333, 0.0, 0.13], ["C", 0.1667, 0.1667, 0.13], ["C", 0.3333, 0.5, 0.13], ["C", 0.5, 0.8333, 0.13], ["C", 0.5, 0.3333, 0.13], ["C", 0.6667, 0.6667, 0.13], ["C", 0.8333, 0.0, 0.13], ["C", 0.6667, 0.1667, 0.13], ["C", 0.8333, 0.5, 0.13], ["C", 0.0, 0.8333, 0.13], ["C", 0.0, 0.3333, 0.13], ["Si", 0.1667, 0.6667, 0.1733], ["Si", 0.3333, 0.0, 0.1733], ["Si", 0.1667, 0.1667, 0.1733], ["Si", 0.3333, 0.5, 0.1733], ["Si", 0.5, 0.8333, 0.1733], ["Si", 0.5, 0.3333, 0.1733], ["Si", 0.6667, 0.6667, 0.1733], ["Si", 0.8333, 0.0, 0.1733], ["Si", 0.6667, 0.1667, 0.1733], ["Si", 0.8333, 0.5, 0.1733], ["Si", 0.0, 0.8333, 0.1733], ["Si", 0.0, 0.3333, 0.1733], ["C", 1.0, 0.5, 0.1876], ["C", 0.1667, 0.8333, 0.1876], ["C", 0.0, 0.0, 0.1876], ["C", 0.1667, 0.3333, 0.1876], ["C", 0.3333, 0.6667, 0.1876], ["C", 0.3333, 0.1667, 0.1876], ["C", 0.5, 0.5, 0.1876], ["C", 0.6667, 0.8333, 0.1876], ["C", 0.5, 1.0, 0.1876], ["C", 0.6667, 0.3333, 0.1876], ["C", 0.8333, 0.6667, 0.1876], ["C", 0.8333, 0.1667, 0.1876], ["Si", 1.0, 0.5, 0.231], ["Si", 0.1667, 0.8333, 0.231], ["Si", 0.0, 0.0, 0.231], ["Si", 0.1667, 0.3333, 0.231], ["Si", 0.3333, 0.6667, 0.231], ["Si", 0.3333, 0.1667, 0.231], ["Si", 0.5, 0.5, 0.231], ["Si", 0.6667, 0.8333, 0.231], ["Si", 0.5, 1.0, 0.231], ["Si", 0.6667, 0.3333, 0.231], ["Si", 0.8333, 0.6667, 0.231], ["Si", 0.8333, 0.1667, 0.231], ["C", 0.1667, 0.6667, 0.2455], ["C", 0.3333, 0.0, 0.2455], ["C", 0.1667, 0.1667, 0.2455], ["C", 0.3333, 0.5, 0.2455], ["C", 0.5, 0.8333, 0.2455], ["C", 0.5, 0.3333, 0.2455], ["C", 0.6667, 0.6667, 0.2455], ["C", 0.8333, 0.0, 0.2455], ["C", 0.6667, 0.1667, 0.2455], ["C", 0.8333, 0.5, 0.2455], ["C", 0.0, 0.8333, 0.2455], ["C", 0.0, 0.3333, 0.2455], ["H", 0.1667, 0.6667, 0.27], ["H", 0.3333, 0.0, 0.27], ["H", 0.1667, 0.1667, 0.27], ["H", 0.3333, 0.5, 0.27], ["H", 0.5, 0.8333, 0.27], ["H", 0.5, 0.3333, 0.27], ["H", 0.6667, 0.6667, 0.27], ["H", 0.8333, 0.0, 0.27], ["H", 0.6667, 0.1667, 0.27], ["H", 0.8333, 0.5, 0.27], ["H", 0.0, 0.8333, 0.27], ["H", 0.0, 0.3333, 0.27], ["O", 0.0274, 0.9687, 0.8399], ["O", 0.1872, 0.5208, 0.8738], ["Zr", 0.4055, 0.8624, 0.6998], ["O", 0.6024, 0.522, 0.8951], ["Zr", 0.3154, 0.3761, 0.6961], ["O", 0.2361, 0.0374, 0.9086], ["O", 0.6756, 0.3284, 0.9621], ["O", 0.8865, 0.2239, 0.7191], ["O", 0.8781, 0.3097, 0.8624], ["O", 0.0066, 0.3446, 0.9181], ["O", 0.2775, 0.309, 0.8957], ["Zr", 0.0671, 0.0144, 0.7521], ["O", 0.4784, 0.0889, 0.7867], ["O", 0.2866, 0.199, 0.7693], ["Zr", 0.184, 0.1693, 0.9312], ["O", 0.7091, 0.4368, 0.849], ["O", 0.1754, 0.8656, 0.6659], ["Zr", 0.0248, 0.7985, 0.8181], ["O", 0.8399, 0.659, 0.6678], ["Zr", 0.2513, 0.5876, 0.7577], ["O", 0.9961, 0.0269, 0.9615], ["O", 0.0229, 0.4608, 0.7599], ["Al", 0.7124, 0.8468, 0.706], ["O", 0.4619, 0.7923, 0.8424], ["O", 0.4061, 0.8988, 0.8924], ["O", 0.3155, 0.1685, 0.6662], ["Zr", 0.6809, 0.1695, 0.6984], ["O", 0.0831, 0.2324, 0.8319], ["O", 0.2789, 0.4676, 0.7884], ["Zr", 0.2741, 0.3038, 0.8092], ["O", 0.8858, 0.976, 0.7188], ["Al", 0.9656, 0.1358, 0.6935], ["Zr", 0.899, 0.8932, 0.8773], ["Al", 0.3232, 0.0285, 0.8105], ["O", 0.351, 0.176, 0.8341], ["O", 0.9999, 0.5206, 0.9605], ["O", 0.1417, 0.8253, 0.9621], ["Zr", 0.2379, 0.7288, 0.8663], ["O", 0.7898, 0.2534, 0.7815], ["Zr", 0.0497, 0.3088, 0.8741], ["O", 0.9159, 0.8924, 0.7852], ["Zr", 0.813, 0.0147, 0.936], ["O", 0.3109, 0.52, 0.7216], ["O", 0.927, 0.7576, 0.9038], ["Zr", 0.9009, 0.0354, 0.8114], ["O", 0.4793, 0.9954, 0.9617], ["O", 0.4541, 0.4435, 0.836], ["O", 0.8234, 0.1742, 0.9635], ["Al", 0.1605, 0.028, 0.6854], ["O", 0.0165, 0.5383, 0.6673], ["O", 0.8725, 0.5924, 0.7264], ["O", 0.6164, 0.1117, 0.8409], ["Zr", 0.5796, 0.6405, 0.9271], ["Zr", 0.6575, 0.5571, 0.815], ["Al", 0.935, 0.2666, 0.7576], ["O", 0.5044, 0.5083, 0.963], ["O", 0.6053, 0.6887, 0.799], ["Zr", 0.7855, 0.3092, 0.9277], ["O", 0.5004, 0.4915, 0.6666], ["O", 0.9864, 0.0845, 0.9037], ["O", 0.2146, 0.7211, 0.7219], ["Zr", 0.6013, 0.9465, 0.8724], ["O", 0.0093, 0.0197, 0.6647], ["O", 0.8331, 0.1532, 0.6661], ["Zr", 0.0407, 0.6932, 0.6977], ["O", 0.6151, 0.4, 0.7799], ["Zr", 0.826, 0.4625, 0.7644], ["O", 0.5952, 0.2535, 0.8935], ["Zr", 0.4765, 0.2225, 0.7505], ["O", 0.8077, 0.7087, 0.8477], ["O", 0.352, 0.7106, 0.6666], ["O", 0.6896, 0.3247, 0.7284], ["O", 0.7184, 0.0996, 0.9086], ["Al", 0.8465, 0.5931, 0.8747], ["O", 0.7946, 0.9876, 0.8523], ["O", 0.8735, 0.6157, 0.7952], ["O", 0.1862, 0.3455, 0.9606], ["Al", 0.6409, 0.1096, 0.8005], ["O", 0.6722, 0.8341, 0.9619], ["Al", 0.9737, 0.6645, 0.9354], ["O", 0.863, 0.5053, 0.9087], ["O", 0.4005, 0.6202, 0.9133], ["O", 0.161, 0.7071, 0.9139], ["O", 0.8388, 0.6678, 0.9609], ["O", 0.3178, 0.1493, 0.9624], ["Zr", 0.1966, 0.5345, 0.93], ["O", 0.3955, 0.7679, 0.7762], ["O", 0.6849, 0.8374, 0.666], ["O", 0.1446, 0.3216, 0.6658], ["Zr", 0.6733, 0.515, 0.7003], ["O", 0.2466, 0.8673, 0.8322], ["O", 0.1475, 0.1712, 0.7115], ["Zr", 0.4622, 0.333, 0.8749], ["O", 0.5153, 0.0176, 0.6649], ["O", 0.6055, 0.9323, 0.7144], ["Al", 0.7034, 0.2774, 0.8605], ["O", 0.1684, 0.9367, 0.7846], ["O", 0.6598, 0.671, 0.7177], ["Al", 0.5255, 0.7936, 0.8035], ["O", 0.1041, 0.9073, 0.7171], ["O", 0.4718, 0.3611, 0.7189], ["O", 0.0226, 0.6627, 0.8545], ["O", 0.6762, 0.3281, 0.6678], ["O", 0.7023, 0.8464, 0.9022], ["O", 0.462, 0.0724, 0.7187], ["Zr", 0.3141, 0.9324, 0.9313], ["O", 0.6828, 0.9721, 0.7968], ["O", 0.3113, 0.6671, 0.9645], ["O", 0.0096, 0.1673, 0.7729]]}, "structure_after_r2scan": {"lattice_angstrom": [[9.228, 5.328, 0.0], [-9.228, 5.328, 0.0], [0.0, 0.0, 43.594]], "sites_fractional": [["Si", 0.004, 0.5048, 0.6298], ["Si", 0.1703, 0.8374, 0.6275], ["Si", 0.0009, 0.0019, 0.6268], ["Si", 0.1631, 0.3315, 0.6285], ["Si", 0.3389, 0.6741, 0.6296], ["Si", 0.3332, 0.1672, 0.6285], ["Si", 0.5019, 0.4987, 0.6289], ["Si", 0.6715, 0.8327, 0.6295], ["Si", 0.5048, 0.0013, 0.6275], ["Si", 0.6703, 0.3312, 0.6295], ["Si", 0.8346, 0.6642, 0.6298], ["Si", 0.835, 0.1633, 0.6281], ["C", 0.1702, 0.6699, 0.6145], ["C", 0.3369, 0.0023, 0.6141], ["C", 0.1682, 0.1683, 0.6132], ["C", 0.334, 0.5014, 0.616], ["C", 0.5054, 0.8351, 0.6141], ["C", 0.5025, 0.3322, 0.615], ["C", 0.6685, 0.6648, 0.6149], ["C", 0.8348, 0.9992, 0.6134], ["C", 0.6703, 0.1672, 0.6141], ["C", 0.835, 0.4993, 0.6149], ["C", 0.0003, 0.8329, 0.6147], ["C", 0.9994, 0.335, 0.6149], ["Si", 0.1673, 0.6672, 0.5711], ["Si", 0.3339, 0.0004, 0.5707], ["Si", 0.167, 0.1672, 0.5705], ["Si", 0.3334, 0.5005, 0.5716], ["Si", 0.5011, 0.8334, 0.571], ["Si", 0.5005, 0.3329, 0.5713], ["Si", 0.667, 0.6661, 0.5713], ["Si", 0.8332, 0.9997, 0.5706], ["Si", 0.6675, 0.167, 0.5708], ["Si", 0.8334, 0.4996, 0.5714], ["Si", 0.9994, 0.8326, 0.571], ["Si", 0.9996, 0.3338, 0.5712], ["C", 0.1667, 0.5, 0.5566], ["C", 0.3333, 0.8333, 0.5566], ["C", 0.1667, 1.0, 0.5566], ["C", 0.3333, 0.3333, 0.5566], ["C", 0.5, 0.6667, 0.5566], ["C", 0.5, 0.1667, 0.5566], ["C", 0.6667, 0.5, 0.5566], ["C", 0.8333, 0.8333, 0.5566], ["C", 0.6667, 1.0, 0.5566], ["C", 0.8333, 0.3333, 0.5566], ["C", 0.0, 0.6667, 0.5566], ["C", 0.0, 0.1667, 0.5566], ["Si", 0.1667, 0.5, 0.5131], ["Si", 0.3333, 0.8333, 0.5131], ["Si", 0.1667, 1.0, 0.5131], ["Si", 0.3333, 0.3333, 0.5131], ["Si", 0.5, 0.6667, 0.5131], ["Si", 0.5, 0.1667, 0.5131], ["Si", 0.6667, 0.5, 0.5131], ["Si", 0.8333, 0.8333, 0.5131], ["Si", 0.6667, 1.0, 0.5131], ["Si", 0.8333, 0.3333, 0.5131], ["Si", 0.0, 0.6667, 0.5131], ["Si", 0.0, 0.1667, 0.5131], ["C", 0.1667, 0.6667, 0.4986], ["C", 0.3333, 0.0, 0.4986], ["C", 0.1667, 0.1667, 0.4986], ["C", 0.3333, 0.5, 0.4986], ["C", 0.5, 0.8333, 0.4986], ["C", 0.5, 0.3333, 0.4986], ["C", 0.6667, 0.6667, 0.4986], ["C", 0.8333, 0.0, 0.4986], ["C", 0.6667, 0.1667, 0.4986], ["C", 0.8333, 0.5, 0.4986], ["C", 0.0, 0.8333, 0.4986], ["C", 0.0, 0.3333, 0.4986], ["Si", 0.1667, 0.6667, 0.4553], ["Si", 0.3333, 0.0, 0.4553], ["Si", 0.1667, 0.1667, 0.4553], ["Si", 0.3333, 0.5, 0.4553], ["Si", 0.5, 0.8333, 0.4553], ["Si", 0.5, 0.3333, 0.4553], ["Si", 0.6667, 0.6667, 0.4553], ["Si", 0.8333, 0.0, 0.4553], ["Si", 0.6667, 0.1667, 0.4553], ["Si", 0.8333, 0.5, 0.4553], ["Si", 0.0, 0.8333, 0.4553], ["Si", 0.0, 0.3333, 0.4553], ["C", 1.0, 0.5, 0.441], ["C", 0.1667, 0.8333, 0.441], ["C", 0.0, 0.0, 0.441], ["C", 0.1667, 0.3333, 0.441], ["C", 0.3333, 0.6667, 0.441], ["C", 0.3333, 0.1667, 0.441], ["C", 0.5, 0.5, 0.441], ["C", 0.6667, 0.8333, 0.441], ["C", 0.5, 1.0, 0.441], ["C", 0.6667, 0.3333, 0.441], ["C", 0.8333, 0.6667, 0.441], ["C", 0.8333, 0.1667, 0.441], ["Si", 1.0, 0.5, 0.3976], ["Si", 0.1667, 0.8333, 0.3976], ["Si", 0.0, 0.0, 0.3976], ["Si", 0.1667, 0.3333, 0.3976], ["Si", 0.3333, 0.6667, 0.3976], ["Si", 0.3333, 0.1667, 0.3976], ["Si", 0.5, 0.5, 0.3976], ["Si", 0.6667, 0.8333, 0.3976], ["Si", 0.5, 1.0, 0.3976], ["Si", 0.6667, 0.3333, 0.3976], ["Si", 0.8333, 0.6667, 0.3976], ["Si", 0.8333, 0.1667, 0.3976], ["C", 0.1667, 0.6667, 0.3831], ["C", 0.3333, 0.0, 0.3831], ["C", 0.1667, 0.1667, 0.3831], ["C", 0.3333, 0.5, 0.3831], ["C", 0.5, 0.8333, 0.3831], ["C", 0.5, 0.3333, 0.3831], ["C", 0.6667, 0.6667, 0.3831], ["C", 0.8333, 0.0, 0.3831], ["C", 0.6667, 0.1667, 0.3831], ["C", 0.8333, 0.5, 0.3831], ["C", 0.0, 0.8333, 0.3831], ["C", 0.0, 0.3333, 0.3831], ["H", 0.1667, 0.6667, 0.3586], ["H", 0.3333, 0.0, 0.3586], ["H", 0.1667, 0.1667, 0.3586], ["H", 0.3333, 0.5, 0.3586], ["H", 0.5, 0.8333, 0.3586], ["H", 0.5, 0.3333, 0.3586], ["H", 0.6667, 0.6667, 0.3586], ["H", 0.8333, 0.0, 0.3586], ["H", 0.6667, 0.1667, 0.3586], ["H", 0.8333, 0.5, 0.3586], ["H", 0.0, 0.8333, 0.3586], ["H", 0.0, 0.3333, 0.3586], ["Si", 0.9976, 0.5015, 0.9992], ["Si", 0.1591, 0.8296, 0.0002], ["Si", 0.9986, 0.0025, 0.0002], ["Si", 0.1692, 0.3348, 0.9989], ["Si", 0.3282, 0.6663, 0.0008], ["Si", 0.3316, 0.1653, 0.0008], ["Si", 0.4985, 0.4987, 0.0006], ["Si", 0.6636, 0.8292, 0.0004], ["Si", 0.495, 0.9974, 0.9994], ["Si", 0.6653, 0.3312, 0.9996], ["Si", 0.831, 0.6637, 0.9983], ["Si", 0.8291, 0.1668, 0.0013], ["C", 0.1621, 0.6659, 0.015], ["C", 0.3288, 0.9966, 0.0142], ["C", 0.1653, 0.1675, 0.0144], ["C", 0.3321, 0.5005, 0.0145], ["C", 0.4983, 0.8323, 0.0139], ["C", 0.4991, 0.3319, 0.0142], ["C", 0.6664, 0.6653, 0.0142], ["C", 0.8304, 0.9993, 0.0141], ["C", 0.662, 0.164, 0.0146], ["C", 0.8313, 0.4987, 0.014], ["C", 0.9955, 0.8336, 0.0137], ["C", 0.9999, 0.3342, 0.013], ["Si", 0.1654, 0.6664, 0.0579], ["Si", 0.3324, 0.999, 0.0576], ["Si", 0.1664, 0.167, 0.0577], ["Si", 0.3329, 0.4998, 0.0576], ["Si", 0.4998, 0.8332, 0.0575], ["Si", 0.5002, 0.3331, 0.0576], ["Si", 0.667, 0.6664, 0.0575], ["Si", 0.8327, 0.9996, 0.0577], ["Si", 0.6654, 0.166, 0.0577], ["Si", 0.833, 0.4999, 0.0573], ["Si", 0.999, 0.8333, 0.0574], ["Si", 0.0004, 0.334, 0.0572], ["C", 0.1667, 0.5, 0.0721], ["C", 0.3333, 0.8333, 0.0721], ["C", 0.1667, 1.0, 0.0721], ["C", 0.3333, 0.3333, 0.0721], ["C", 0.5, 0.6667, 0.0721], ["C", 0.5, 0.1667, 0.0721], ["C", 0.6667, 0.5, 0.0721], ["C", 0.8333, 0.8333, 0.0721], ["C", 0.6667, 1.0, 0.0721], ["C", 0.8333, 0.3333, 0.0721], ["C", 0.0, 0.6667, 0.0721], ["C", 0.0, 0.1667, 0.0721], ["Si", 0.1667, 0.5, 0.1155], ["Si", 0.3333, 0.8333, 0.1155], ["Si", 0.1667, 1.0, 0.1155], ["Si", 0.3333, 0.3333, 0.1155], ["Si", 0.5, 0.6667, 0.1155], ["Si", 0.5, 0.1667, 0.1155], ["Si", 0.6667, 0.5, 0.1155], ["Si", 0.8333, 0.8333, 0.1155], ["Si", 0.6667, 1.0, 0.1155], ["Si", 0.8333, 0.3333, 0.1155], ["Si", 0.0, 0.6667, 0.1155], ["Si", 0.0, 0.1667, 0.1155], ["C", 0.1667, 0.6667, 0.13], ["C", 0.3333, 0.0, 0.13], ["C", 0.1667, 0.1667, 0.13], ["C", 0.3333, 0.5, 0.13], ["C", 0.5, 0.8333, 0.13], ["C", 0.5, 0.3333, 0.13], ["C", 0.6667, 0.6667, 0.13], ["C", 0.8333, 0.0, 0.13], ["C", 0.6667, 0.1667, 0.13], ["C", 0.8333, 0.5, 0.13], ["C", 0.0, 0.8333, 0.13], ["C", 0.0, 0.3333, 0.13], ["Si", 0.1667, 0.6667, 0.1733], ["Si", 0.3333, 0.0, 0.1733], ["Si", 0.1667, 0.1667, 0.1733], ["Si", 0.3333, 0.5, 0.1733], ["Si", 0.5, 0.8333, 0.1733], ["Si", 0.5, 0.3333, 0.1733], ["Si", 0.6667, 0.6667, 0.1733], ["Si", 0.8333, 0.0, 0.1733], ["Si", 0.6667, 0.1667, 0.1733], ["Si", 0.8333, 0.5, 0.1733], ["Si", 0.0, 0.8333, 0.1733], ["Si", 0.0, 0.3333, 0.1733], ["C", 1.0, 0.5, 0.1876], ["C", 0.1667, 0.8333, 0.1876], ["C", 0.0, 0.0, 0.1876], ["C", 0.1667, 0.3333, 0.1876], ["C", 0.3333, 0.6667, 0.1876], ["C", 0.3333, 0.1667, 0.1876], ["C", 0.5, 0.5, 0.1876], ["C", 0.6667, 0.8333, 0.1876], ["C", 0.5, 1.0, 0.1876], ["C", 0.6667, 0.3333, 0.1876], ["C", 0.8333, 0.6667, 0.1876], ["C", 0.8333, 0.1667, 0.1876], ["Si", 1.0, 0.5, 0.231], ["Si", 0.1667, 0.8333, 0.231], ["Si", 0.0, 0.0, 0.231], ["Si", 0.1667, 0.3333, 0.231], ["Si", 0.3333, 0.6667, 0.231], ["Si", 0.3333, 0.1667, 0.231], ["Si", 0.5, 0.5, 0.231], ["Si", 0.6667, 0.8333, 0.231], ["Si", 0.5, 1.0, 0.231], ["Si", 0.6667, 0.3333, 0.231], ["Si", 0.8333, 0.6667, 0.231], ["Si", 0.8333, 0.1667, 0.231], ["C", 0.1667, 0.6667, 0.2455], ["C", 0.3333, 0.0, 0.2455], ["C", 0.1667, 0.1667, 0.2455], ["C", 0.3333, 0.5, 0.2455], ["C", 0.5, 0.8333, 0.2455], ["C", 0.5, 0.3333, 0.2455], ["C", 0.6667, 0.6667, 0.2455], ["C", 0.8333, 0.0, 0.2455], ["C", 0.6667, 0.1667, 0.2455], ["C", 0.8333, 0.5, 0.2455], ["C", 0.0, 0.8333, 0.2455], ["C", 0.0, 0.3333, 0.2455], ["H", 0.1667, 0.6667, 0.27], ["H", 0.3333, 0.0, 0.27], ["H", 0.1667, 0.1667, 0.27], ["H", 0.3333, 0.5, 0.27], ["H", 0.5, 0.8333, 0.27], ["H", 0.5, 0.3333, 0.27], ["H", 0.6667, 0.6667, 0.27], ["H", 0.8333, 0.0, 0.27], ["H", 0.6667, 0.1667, 0.27], ["H", 0.8333, 0.5, 0.27], ["H", 0.0, 0.8333, 0.27], ["H", 0.0, 0.3333, 0.27], ["O", 0.0271, 0.9486, 0.8404], ["O", 0.1861, 0.4995, 0.8726], ["Zr", 0.4052, 0.853, 0.6999], ["O", 0.5955, 0.5016, 0.8958], ["Zr", 0.3161, 0.3641, 0.6959], ["O", 0.244, 0.0202, 0.9109], ["O", 0.6742, 0.3223, 0.9623], ["O", 0.8856, 0.2105, 0.7192], ["O", 0.8789, 0.2894, 0.8597], ["O", 0.0011, 0.3279, 0.9173], ["O", 0.276, 0.2887, 0.8957], ["Zr", 0.0671, 0.9999, 0.7523], ["O", 0.4784, 0.0731, 0.7865], ["O", 0.2864, 0.1841, 0.7693], ["Zr", 0.1865, 0.1512, 0.9316], ["O", 0.709, 0.4188, 0.8496], ["O", 0.1727, 0.8575, 0.6659], ["Zr", 0.0265, 0.7811, 0.8182], ["O", 0.8383, 0.6522, 0.6679], ["Zr", 0.2503, 0.5717, 0.7579], ["O", 0.9973, 0.0203, 0.9618], ["O", 0.0222, 0.4432, 0.7602], ["Al", 0.7112, 0.8361, 0.7057], ["O", 0.4636, 0.7726, 0.8423], ["O", 0.4064, 0.8745, 0.8924], ["O", 0.3139, 0.1611, 0.6663], ["Zr", 0.681, 0.1612, 0.6978], ["O", 0.0836, 0.2111, 0.8321], ["O", 0.2745, 0.4492, 0.7888], ["Zr", 0.2748, 0.2874, 0.8095], ["O", 0.8847, 0.9633, 0.7187], ["Al", 0.9647, 0.1246, 0.6937], ["Zr", 0.8984, 0.8751, 0.8777], ["Al", 0.3242, 0.01, 0.8106], ["O", 0.3499, 0.1569, 0.834], ["O", 0.9991, 0.5105, 0.9608], ["O", 0.1407, 0.8151, 0.962], ["Zr", 0.2386, 0.7071, 0.8659], ["O", 0.7879, 0.2361, 0.7812], ["Zr", 0.0476, 0.2888, 0.8741], ["O", 0.9167, 0.8758, 0.7853], ["Zr", 0.8143, 0.0037, 0.9361], ["O", 0.3124, 0.5068, 0.7221], ["O", 0.9293, 0.7404, 0.9035], ["Zr", 0.9003, 0.0167, 0.8116], ["O", 0.4795, 0.9898, 0.9618], ["O", 0.4553, 0.4254, 0.8362], ["O", 0.8185, 0.1618, 0.9633], ["Al", 0.1594, 0.0183, 0.6852], ["O", 0.0161, 0.5299, 0.6671], ["O", 0.8734, 0.5807, 0.7262], ["O", 0.6141, 0.0923, 0.8408], ["Zr", 0.5779, 0.626, 0.9273], ["Zr", 0.6592, 0.539, 0.8153], ["Al", 0.9333, 0.2489, 0.7579], ["O", 0.5035, 0.5019, 0.9635], ["O", 0.605, 0.6692, 0.7989], ["Zr", 0.7759, 0.2912, 0.9281], ["O", 0.4997, 0.4842, 0.6668], ["O", 0.9863, 0.0671, 0.9034], ["O", 0.2142, 0.7086, 0.7219], ["Zr", 0.6013, 0.9278, 0.8723], ["O", 0.0092, 0.0129, 0.6648], ["O", 0.8334, 0.1476, 0.6661], ["Zr", 0.0418, 0.6825, 0.6975], ["O", 0.6175, 0.384, 0.7803], ["Zr", 0.8287, 0.4482, 0.7641], ["O", 0.5982, 0.2364, 0.8935], ["Zr", 0.4776, 0.2108, 0.7507], ["O", 0.8081, 0.6894, 0.8481], ["O", 0.3505, 0.7031, 0.6666], ["O", 0.6908, 0.3132, 0.7283], ["O", 0.7186, 0.0834, 0.9078], ["Al", 0.8504, 0.5757, 0.8745], ["O", 0.7931, 0.9659, 0.8522], ["O", 0.8759, 0.5992, 0.7952], ["O", 0.1828, 0.3405, 0.9608], ["Al", 0.6401, 0.0916, 0.8002], ["O", 0.6715, 0.827, 0.962], ["Al", 0.9708, 0.6478, 0.9359], ["O", 0.8598, 0.4875, 0.9089], ["O", 0.3957, 0.6011, 0.9138], ["O", 0.1573, 0.6859, 0.9136], ["O", 0.8379, 0.6591, 0.9609], ["O", 0.3231, 0.1598, 0.9635], ["Zr", 0.1936, 0.5152, 0.9312], ["O", 0.3942, 0.751, 0.7768], ["O", 0.6856, 0.832, 0.6659], ["O", 0.1467, 0.3166, 0.666], ["Zr", 0.6741, 0.5054, 0.7001], ["O", 0.247, 0.8475, 0.832], ["O", 0.1465, 0.1604, 0.7118], ["Zr", 0.4617, 0.3144, 0.8752], ["O", 0.5148, 0.0107, 0.6652], ["O", 0.6044, 0.9206, 0.7146], ["Al", 0.7049, 0.259, 0.8601], ["O", 0.1692, 0.9214, 0.7849], ["O", 0.658, 0.6601, 0.7175], ["Al", 0.5258, 0.7745, 0.8034], ["O", 0.1066, 0.8981, 0.7172], ["O", 0.4733, 0.35, 0.719], ["O", 0.0236, 0.6427, 0.8542], ["O", 0.6756, 0.3228, 0.6678], ["O", 0.7028, 0.8303, 0.9027], ["O", 0.4632, 0.0624, 0.719], ["Zr", 0.3146, 0.9031, 0.9316], ["O", 0.6824, 0.954, 0.7969], ["O", 0.3112, 0.6658, 0.9638], ["O", 0.0074, 0.1497, 0.7732]]}, "definitions": "The barrier for holes is the channel's valence edge less the insulator's, and that for electrons is the insulator's conduction edge less the channel's. By our own rule, the glass's valence edge passes over one filled level for every 20 anions, which in oxides usually puts it 0.2 to 0.7 eV under the highest, and with nitrogen can put it further. Its conduction edge passes over up to as many empty levels that are spread over fewer than ten atoms.", "run_times": ["r²SCAN and HSE06 on the channel's crystal (8 atoms): 8 s on 16 vCPUs (Intel Xeon).", "melt, quench and vibrations of the glass with PET-MAD, 6 runs (114 atoms): 1,701 to 1,749 s each on 4 vCPUs (AMD EPYC).", "r²SCAN relaxation of the glass in the DFT code, 6 runs (114 atoms): 88 to 669 s each on 16 vCPUs (AMD EPYC).", "levels of the glass in the DFT code, once with HSE06 and twice with dielectric-dependent PBE0, 6 runs (114 atoms): 209 to 320 s each on 16 vCPUs (AMD EPYC).", "melt and quench of the insulator on the channel with PET-MAD, 10 runs (277 atoms): 839 to 2,415 s each on 16 vCPUs (AMD EPYC, Intel Xeon).", "r²SCAN relaxation of the stack in the DFT code, 10 runs (373 atoms): 201 to 491 s each on 16 vCPUs (AMD EPYC, Intel Xeon)."]}